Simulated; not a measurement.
{"formula": "CsRb(BH4)2", "space_group": "R-3m", "property": "electric field gradients and quadrupole couplings", "method": {"name": "r²SCAN", "program": "dft", "known_error": "In our tests on 74 crystals, 83 quadrupole couplings of various elements lay typically 10% from the measured ones, and within 25% four times in five, though small ones can be far off."}, "notes": ["The gradients are for atoms at rest. Vzz is the tensor's principal value of largest size. A coupling is the size of eQVzz/h, for the isotope's tabulated quadrupole moment Q (Stone, IAEA, INDC(NDS)-0833, 2021). A site's number counts its element's sites in the structure's order.", "Our tests had no ²H.", "The remaining notes are on the crystal's structure and ground state.", "The gap in r²SCAN is typically 20 to 30% too narrow, by our tests."], "values": {"sites": {"Cs": {"Vzz_1e21_V_per_m2": -2.32, "asymmetry": 0.0, "isotope": "133Cs", "quadrupole_coupling_size_MHz": 0.193, "highest_NQR_line_MHz": 0.041}, "Rb": {"Vzz_1e21_V_per_m2": 2.13, "asymmetry": 0.0, "isotope": "87Rb", "quadrupole_coupling_size_MHz": 6.89, "highest_NQR_line_MHz": 3.44}, "B": {"Vzz_1e21_V_per_m2": 0.098, "asymmetry": 0.0, "Vzz_axis": "along c (towards a neighbouring H)", "isotope": "11B", "quadrupole_coupling_size_MHz": 0.096, "highest_NQR_line_MHz": 0.048}, "H1": {"Vzz_1e21_V_per_m2": 1.8, "asymmetry": 0.0, "isotope": "2H", "quadrupole_coupling_size_MHz": 0.124, "highest_NQR_line_MHz": 0.093}, "H2": {"Vzz_1e21_V_per_m2": 1.79, "asymmetry": 0.01, "isotope": "2H", "quadrupole_coupling_size_MHz": 0.124, "highest_NQR_line_MHz": 0.093}}}, "structure": {"cell": {"a": 5.059, "c": 24.567}, "sites": [["Cs", "3a", 0, 0, 0], ["Rb", "3b", 0, 0, 0.5], ["B", "6c", 0, 0, 0.2454], ["H", "6c", 0, 0, 0.2954], ["H", "18h", 0.132, 0.868, 0.771]], "relaxed_in": "r²SCAN", "starting_structure": "a calculated one, made by putting other elements into a structure from the Materials Project or the Crystallography Open Database and relaxing it with the learned potential PET-OMat"}, "ground_state": {"method": "r²SCAN", "program": "dft", "energy_above_hull_meV_per_atom": 2, "magnetic_order": "none"}, "notes_on_the_results": {"notes": ["By Löwdin's projections, B's p orbital along the axis of Vzz holds 0.92 electrons, and the two across it 0.95 each on average. These counts move charge from anions to cations, so they compare only between sites with like neighbours, and to about 0.03 electron. In our tests an imbalance of under 0.2 electron followed the gradient poorly."]}, "run_times": {"this_property": ["r²SCAN single point with electric field gradients (12 atoms, 242 k-points): 10 s on 4 vCPUs (Intel Xeon).", "r²SCAN single point (12 atoms, 242 k-points): 5 s on 4 vCPUs (Intel Xeon).", "Together these used 60 vCPU-seconds."]}}